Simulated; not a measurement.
{"film": "amorphous In–Ga–Zn oxide (In:Ga:Zn = 2:1:2)", "defect": "an oxygen vacancy", "method": "Plane-wave PAW DFT in VASP 6.6.1, with the potentials In_d, Ga_d_GW, Zn, O and H, at 450 eV, in a periodic amorphous cell of about 72 metal atoms, made self-consistent at the one k-point (¼, ¼, ¼). Each run begins with a rough one in PBEsol, which in a charged cell gives a BRMIX warning, as it starts from neutral atoms. Every run is a single point at a structure that r²SCAN relaxed in our DFT code, in a cell that a learned potential had quenched. A defect's structure is a minimum from a search about one site. It needn't be the lowest there, nor its charge the stable one. The cell has one defect for about 100 O, and a uniform background cancels any charge. Its O are matched to the perfect film's by the least movement, which also names any vacant site, and a distance from the defect is from the nearest of that site and its H. r²SCAN and LAK are meta-GGAs, and HSE06 is a screened hybrid. A hyperfine coupling, as ESR or ENDOR sees it, is between the cell's one unpaired electron and a nucleus, with the atoms at rest, scalar relativity and no spin–orbit coupling. It has an isotropic (Fermi contact) part and a dipolar one, and its principal values include both. The core's polarisation is included for O, and left out for the metals. The nuclear g-factors are 5.586 for ¹H, −0.758 for ¹⁷O, 1.231 for ¹¹⁵In, 1.344 for ⁶⁹Ga and 0.350 for ⁶⁷Zn, from PySCF's table. An atom's spin is that within its own sphere, so the atoms' spins add up to less than one, and H's small sphere holds only about 37% of a neutral H atom's. The spread is the share of the atoms over which the spin lies, by the participation ratio of their spins' sizes. The pattern's standard deviation is that in field of all the ESR lines together, resolved splittings included, from the couplings of all the cell's In, Ga and H, taken as those isotopes, over all directions, at a g of 2 and in a much greater field. It isn't one line's width, and where one nucleus gives most of it, ESR may see separate lines. In, Ga and Zn count as bonded to O within 2.65, 2.35 and 2.5 Å, and to H within 2.45, 2.2 and 2.25, and H to O within 1.3.", "film's_making": "The film is modelled by 7 cubic, periodic and stoichiometric cells of 161 atoms, with no surface and no hydrogen of their own. A learned potential cooled each from a melt, at 10 K/ps from 1,900 to 700 K, at no pressure. 1 more of this film's cells was dropped for beginning to crystallise. r²SCAN relaxed the cells to zero pressure, though a cube keeps a shear stress of about 1 GPa, and aged them: it put a vacancy (neutral, and +2) or a proton at each O, or a hydride beside each metal atom, relaxed, undid that and relaxed again, and kept any form that was over 0.04 eV lower with no O–O or metal–metal bond. A wider search can still find lower ones. A sputtered or ALD film isn't made so, and its structure may differ.", "known_errors": "Such a form is almost never the stable one, and many sites have none. Of about 2,100, 99% lay over the mean of the two neighbouring charges in HSE06, and a neutral H atom by 1.7 to 3.2 eV. In eight small radicals in r²SCAN, each element's largest principal values were on average within 3% of those of PySCF with all electrons. In another, whose spin lies in a p orbital of O, r²SCAN's isotropic part there was 50% too large, and HSE06's 4%. At a Zn with spin in its d shell, the core's term that is left out can exceed the isotropic coupling. In six defects' cells in r²SCAN, four k-points moved the largest isotropic coupling by at most 3%, though in three the gap closed, so a larger cell, which wasn't tried, might not hold the electron so. LAK's and HSE06's values are at r²SCAN's structure, and would differ at their own. No second code has repeated a film.", "lab_check": "Against the largest principal values at ten nuclei, of interstitial Zn in ZnSe, H in CaF₂, muonium in MgO and the radicals ZnH, GaO and InO, HSE06's median miss was 5%, with eight within 30%, which passes our bars of 15% and three quarters. r²SCAN's was 5%, and LAK's 6%. But the only Ga and In among them, in GaO and InO, were 46 and 68% too small in HSE06, 30 and 44% in r²SCAN, and 10 and 12% in LAK. We found no measured coupling of a vacancy, or in a film.", "series": "Hyperfine couplings: oxygen vacancies in amorphous In–Ga–Zn oxide (In:Ga:Zn = 2:1:2)", "cell": {"name": "cell 5, site 157, from a later search", "atoms_with_no_defect": "In28 Ga14 Zn28 O91", "side_Å": 12.76, "film's_density_g/cm³": 6.03}, "charge": "+1", "metals_about_the_vacant_site_in_the_perfect_film": "InGaZn", "atoms_within_4_Å_of_the_defect_or_described_below,_by_their_numbers_in_this_cell,_xyz_in_Å": "the vacant site: 0.00 0.00 0.00; Ga 32: -0.43 0.27 -1.66; Zn 47: 0.87 1.60 0.53; In 12: 1.60 -1.27 0.29; O 103: 0.84 -1.37 -1.72; O 137: -1.74 1.43 -1.02; O 78: 1.29 1.10 2.33; O 138: 0.72 -2.07 1.94; O 106: 2.02 2.07 -0.89; O 151: -1.55 -0.94 -2.60; Zn 42: -2.14 2.48 0.56; O 102: -0.22 3.19 0.95; O 97: 0.20 1.12 -3.15; In 9: 0.38 -0.56 3.30; Ga 35: -0.61 -2.61 -2.21; O 98: -1.68 -1.44 2.70; O 76: -3.35 -0.81 0.78; O 107: 3.50 -0.62 0.47; O 74: -1.87 -3.15 -0.95; Ga 39: -2.96 -0.07 2.42; In 13: -2.42 -2.79 1.11; In 23: 2.95 2.16 2.96", "electrons": "one more than O²⁻, OH⁻, H⁻ and H₂ need", "spin's_spread": {"r²SCAN": 0.083, "LAK": 0.079, "HSE06": 0.072}, "atom_with_the_most_spin_in_its_sphere": {"r²SCAN": "O 103", "LAK": "O 103", "HSE06": "O 103"}, "nuclei,_which_are_any_H_and_the_atoms_with_the_most_spin_or_contact_density": [{"nucleus": "¹⁷O of atom 103", "neighbours_(and_how_many_O_each_metal_has)": "Ga at 1.97 Å (5 O), Ga at 2.07 Å (4 O), Zn at 2.14 Å (4 O), In at 2.14 Å (4 O)", "from_the_defect_Å": 2.35, "in_the_perfect_film": "Ga at 1.87 Å (4 O), Zn at 2.04 Å (4 O), In at 2.14 Å (5 O), In at 2.38 Å (6 O)", "moved_from_there_Å": 0.71, "spin_in_s,_p_and_d": {"r²SCAN": "0.011 0.077 0.000", "LAK": "0.011 0.083 0.000", "HSE06": "0.012 0.078 0.000"}, "isotropic_coupling_MHz": {"r²SCAN": -101, "LAK": -103, "HSE06": -109}, "principal_values_MHz": {"r²SCAN": [-85, -86, -132], "LAK": [-88, -88, -134], "HSE06": [-91, -93, -141]}}, {"nucleus": "⁶⁹Ga of atom 32", "neighbours": "O at 1.83, 1.87, 1.90 and 2.07 Å; nearest metal Zn at 2.88 Å", "from_the_defect_Å": 1.73, "in_the_perfect_film": "O at 1.80, 1.83, 1.83 and 1.90 Å; nearest metal Zn at 2.95 Å", "moved_from_there_Å": 0.34, "spin_in_s,_p_and_d": {"r²SCAN": "0.032 0.040 0.010", "LAK": "0.032 0.040 0.009", "HSE06": "0.033 0.042 0.011"}, "isotropic_coupling_MHz": {"r²SCAN": 610, "LAK": 611, "HSE06": 618}, "principal_values_MHz": {"r²SCAN": [580, 582, 667], "LAK": [578, 579, 675], "HSE06": [587, 589, 677]}}, {"nucleus": "⁶⁷Zn of atom 47", "neighbours": "O at 1.89, 1.91 and 1.98 Å; nearest metal Ga at 2.88 Å", "from_the_defect_Å": 1.9, "in_the_perfect_film": "O at 1.91, 1.92, 1.96 and 2.00 Å; nearest metal Ga at 2.95 Å", "moved_from_there_Å": 0.14, "spin_in_s,_p_and_d": {"r²SCAN": "0.022 0.038 0.018", "LAK": "0.022 0.040 0.016", "HSE06": "0.024 0.040 0.016"}, "isotropic_coupling_MHz": {"r²SCAN": 96, "LAK": 93, "HSE06": 103}, "principal_values_MHz": {"r²SCAN": [85, 91, 112], "LAK": [81, 87, 111], "HSE06": [92, 98, 120]}}, {"nucleus": "¹¹⁵In of atom 12", "neighbours": "O at 2.02, 2.03, 2.14 and 2.22 Å; nearest metal Zn at 2.97 Å", "from_the_defect_Å": 2.06, "in_the_perfect_film": "O at 2.04, 2.04, 2.10, 2.14 and 2.29 Å; nearest metal Zn at 3.17 Å", "moved_from_there_Å": 0.29, "spin_in_s,_p_and_d": {"r²SCAN": "0.017 0.023 0.010", "LAK": "0.016 0.024 0.010", "HSE06": "0.022 0.026 0.011"}, "isotropic_coupling_MHz": {"r²SCAN": 518, "LAK": 471, "HSE06": 593}, "principal_values_MHz": {"r²SCAN": [485, 486, 585], "LAK": [434, 435, 544], "HSE06": [554, 556, 670]}}, {"nucleus": "¹⁷O of atom 137", "neighbours_(and_how_many_O_each_metal_has)": "Ga at 1.87 Å (4 O), Ga at 1.89 Å (4 O), Zn at 1.94 Å (4 O)", "from_the_defect_Å": 2.47, "in_the_perfect_film": "Ga at 1.83 Å (4 O), Ga at 1.86 Å (4 O), Zn at 1.95 Å (4 O)", "moved_from_there_Å": 0.49, "spin_in_s,_p_and_d": {"r²SCAN": "0.007 0.044 0.000", "LAK": "0.008 0.049 0.000", "HSE06": "0.008 0.042 0.000"}, "isotropic_coupling_MHz": {"r²SCAN": -66.0, "LAK": -68.5, "HSE06": -66.4}, "principal_values_MHz": {"r²SCAN": [-57.2, -57.3, -83.4], "LAK": [-59.5, -59.9, -86.0], "HSE06": [-57.7, -57.9, -83.8]}}, {"nucleus": "¹¹⁵In of atom 23", "neighbours": "O at 2.08, 2.08, 2.10 and 2.11 Å; nearest metal Zn at 3.23 Å", "from_the_defect_Å": 4.71, "in_the_perfect_film": "O at 2.04, 2.09, 2.09 and 2.10 Å; nearest metal Zn at 3.18 Å", "moved_from_there_Å": 0.07, "spin_in_s,_p_and_d": {"r²SCAN": "0.004 0.002 0.001", "LAK": "0.004 0.003 0.001", "HSE06": "0.004 0.002 0.001"}, "isotropic_coupling_MHz": {"r²SCAN": 128, "LAK": 105, "HSE06": 111}, "principal_values_MHz": {"r²SCAN": [125, 125, 134], "LAK": [102, 102, 112], "HSE06": [108, 108, 117]}}], "ESR_pattern's_standard_deviation_mT": {"whole": {"r²SCAN": 60.7, "LAK": 55.8, "HSE06": 67.3}, "without_the_nucleus_that_adds_most": {"r²SCAN": 28.9, "LAK": 27.4, "HSE06": 28.1}}, "run_times": ["r²SCAN single point with spin, and hyperfine couplings, in VASP (160 atoms): 2,657 s on 16 vCPUs (AMD EPYC).", "LAK single point with spin, and hyperfine couplings, in VASP (160 atoms): 2,634 s on 16 vCPUs (AMD EPYC).", "HSE06 single point with spin, and hyperfine couplings, in VASP (160 atoms): 3,578 s on 32 vCPUs (Intel Xeon)."]}